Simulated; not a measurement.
{"formula": "RhGeSb", "space_group": "P2_1/c", "property": "optical response and colour of a metal", "method": {"name": "r²SCAN", "program": "dft", "known_error": "In our tests on 21 metals, its reflectance near 633 nm missed the measured one by 4 percentage points in the median, but by 19 to 28 in copper, TiN and AuAl₂, and in an earlier test by 38 in VN."}, "notes": ["The spectrum is that of independent particles, without local fields or spin–orbit coupling. The free electrons' damping isn't calculated, but taken as 0.1 eV. The transitions between bands are smeared by 0.1 eV, and their lifetimes, which would smooth peaks and dips, are left out.", "A reflectance is a flat surface's at normal incidence, and the colour is that of its mirror reflection in daylight. They and ε are means over polarisations. The film is free-standing and has that mean ε, and the sunlight is AM1.5G. The sphere is far smaller than the wavelength, and a value for a range is a mean over photon energy. The dip is the lowest clear local minimum from 390 to 750 nm, and its place is only rough.", "The lowest plasmon is taken as the first energy at which ε₁ rises through zero with an ε₂ under 2, or under 5 if that zero is sharp. The strongest peak of energy loss can lie far higher. Over 8 eV ε₁ often grazes zero, so the plasmon can be many eV wide, and another zero could have counted. Its energy hasn't been tested against measurement."], "values": {"unscreened_plasma_energy_of_free_electrons_eV": 3.83, "least_unscreened_plasma_energy_over_polarisations_eV": 3.09, "polarisation_of_plasmon_and_onset": "in the direction in which the crystal conducts best", "lowest_plasmon_eV": 17.25, "interband_onset_eV": null, "reflectance_percent": {"450 nm": 51, "550 nm": 47, "633 nm": 42, "650 nm": 42}, "permittivity_at_633_nm": {"ε1": 8.3, "ε2": 14}, "dip_in_reflectance": {"wavelength_nm": 660, "reflectance_percent": 41}, "interband_ε2": {"0.5 eV": 75, "0.75 eV": 41, "1 eV": 31, "1.25 eV": 20, "1.5 eV": 13, "2 eV": 14, "3 eV": 19, "5 eV": 10}, "colour_CIELAB": {"L*": 74, "a*": -2, "b*": -5, "C*": 5}, "sunlight_absorbed_by_an_opaque_piece_percent": 45, "daylight_through_a_10_nm_film_percent": 25, "width_of_hyperbolic_range_eV": 0.0, "absorption_of_a_small_sphere_in_water_um2_per_um3": {"400 to 700 nm": 11, "700 to 1350 nm": 7.3}, "mean_interband_ε2_from_800_to_2500_nm": 33}, "structure": {"cell": {"a": 6.448, "b": 6.356, "c": 6.401, "beta": 114.35}, "sites": [["Rh", "4e", 0.2159, -0.002, 0.2001], ["Ge", "4e", 0.1439, 0.6527, 0.3241], ["Sb", "4e", 0.3555, 0.1185, 0.6374]], "relaxed_in": "r²SCAN", "starting_structure": "a calculated one from the Alexandria database"}, "ground_state": {"method": "r²SCAN", "program": "dft", "energy_above_hull_meV_per_atom": 89, "magnetic_order": "none"}, "notes_on_the_results": {"notes": ["The free electrons' plasma energy is 3.83 eV (4.5 along b, 3.8 at 17° from c and 3.1 at 41° from a). The plasmon is given for light polarised in the direction in which the crystal conducts best. That polarisation's ε₁ first rises through zero at 1.66 eV, but with an ε₂ of 14 that is too damped to count as a plasmon. The lowest zero that is sharp, or has little loss, is the plasmon at 17.25 eV.", "Up to 8 eV, the mean ε₂ of the transitions between bands has a local peak of 21 at 2.5 eV. For light polarised in the direction in which the crystal conducts best, the ε₂ of the transitions between bands is already over 1 at 0.3 eV, the lowest energy that is looked at, so no onset is given. A clear window, in which it stays under 1 just above the plasmon, is looked for only where the plasmon lies under 5 eV.", "At 633 nm, depending on the polarisation, the reflectance runs from 40 to 43%, a contrast of 3 points.", "Between 0.5 and 5 eV, a small sphere of it in water absorbs with its most prominent peak at 1.58 eV, where its cross-section for each volume is 11 μm² per μm³ and ε is −1.9 + 13i for the polarisation that absorbs most. By 5 eV that cross-section has risen further, to 52. The sphere's plasmon needs ε₁ near −3.5 and a small ε₂.", "From 2.61 eV to 3.63 eV, ε₁ is negative for one polarisation and positive for another, and that is the widest of several such stretches. But to count as hyperbolic it has to be larger in size than ε₂ in both, and no such range is 0.05 eV wide. Within that stretch it comes nearest at 2.96 eV, where ε is −2.6 + 17i along b and 7.9 + 20i at 31° from a."]}, "run_times": {"this_property": ["r²SCAN single point with independent-particle optics (12 atoms, 240 k-points, 120-point k-mesh for the optics, 183 bands, k·p interpolation between the k-points): 40 s on 16 vCPUs (AMD EPYC)."]}}